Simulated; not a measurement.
{"formula": "Na2BaTiO4", "space_group": "I-42m", "property": "orbital make-up of the electronic states", "method": {"name": "r²SCAN, with Löwdin's projections of the states", "program": "our DFT code", "known_error": "In our tests on 61 crystals, our DFT code and VASP agreed within 0.05 eV on a centre and 1 point on a share nine times in ten, but another choice of orbitals often changes a share by 10 to 60% of itself, and typically moves a centre by 0.1 eV, or by 0.3 for an early metal's d and 0.7 for a metal's p."}, "notes": ["Our DFT code projects the states on free atoms' orbitals, made orthogonal by Löwdin's method, and our own script averages over energy, so counts and shares are approximate.", "A shell's centre is the mean energy of the middle 80% of its filled states, over all its element's atoms, and its marks are the means around their 10% and 90% points. Its count includes its share of the bonds, so a formally empty shell has one too.", "What a shell has below the lowest energy that is counted, as in the 2s bands of N, O and F, is left out, so its count can be short.", "Energies are from the valence-band top, and states are counted down to −12 eV, or −17 for Ba 5p. A shell may have gaps between its marks, so its centre is a mean and needn't be a level. Weight in a distant band can pull a mark far out, and the centre too.", "The shares of the highest filled and the lowest empty state are means over any states that are degenerate with them. Those within 0.3 eV can differ, since a flatter band nearby can outweigh that state.", "The empty d shell of Ba is projected on for the shares, and not for the counts.", "The d shell of Ba is wide enough to take in part of the neighbours' states, so its weight in the filled states can be too high.", "These states are calculated without spin–orbit coupling, which would split Ba 5p.", "The remaining notes are on the crystal's structure and ground state.", "In a wide-gap oxide of Ti, V, Nb, Ta, Mo or W, the gap in r²SCAN is typically 0 to 15% below the measured edge of absorption, by our tests."], "caution": "Some of these results are doubtful; see the notes after them.", "values": {"filled_shells": {"Ba 5p": {"electrons_per_atom": 5.9, "centre_eV": -10.62, "lower_mark_eV": -10.8, "upper_mark_eV": -10.3}, "Ti 3d": {"electrons_per_atom": 2.1, "centre_eV": -1.81, "lower_mark_eV": -2.3, "upper_mark_eV": -1.2}, "O 2p": {"electrons_per_atom": 5.1, "centre_eV": -1.16, "lower_mark_eV": -2.1, "upper_mark_eV": -0.3}}, "shares_within_0.3_eV_of_the_valence_band_top_percent": {"O 2p": 96, "Ba 5d": 1, "the rest": 3}, "shares_within_0.3_eV_of_the_conduction_band_bottom_percent": {"Ti 3d": 19, "Ba 5d": 13, "O 2p": 3, "the rest": 64}, "shares_of_the_highest_filled_state_percent": {"O 2p": 99, "the rest": 1}, "shares_of_the_lowest_empty_state_percent": {"Ba 5d": 3, "O 2p": 2, "the rest": 95}}, "structure": {"cell": {"a": 5.813, "c": 7.174}, "sites": [["Na", "4d", 0, 0.5, 0.25], ["Ba", "2a", 0, 0, 0], ["Ti", "2b", 0, 0, 0.5], ["O", "8i", 0.1833, 0.1833, 0.3559]], "relaxed_in": "r²SCAN", "starting_structure": "a calculated one from the Alexandria database"}, "ground_state": {"method": "r²SCAN", "program": "our DFT code", "energy_above_hull_meV_per_atom": 7, "magnetic_order": "none"}, "notes_on_the_results": {"notes": ["The highest energy at which Ba 5p holds most of the states is −10.39 eV, and the next band begins 7.80 eV above that.", "The rest of the states lies in shells that aren't named, such as most elements' outer s, or in no orbital, as between the atoms. At the conduction-band bottom it is so large that the named shells are a poor description. Most metals' empty p shells aren't projected on, so their neighbours' counts and shares take in part of that weight."]}, "run_times": {"this_property": ["Our DFT code, r²SCAN single point with density of states, 2 runs (8 atoms, 6×6×6 k-mesh, 14×14×14 k-mesh for the density of states): 17 to 23 s each on 16 vCPUs (Intel Xeon).", "Of these, the runs added for the analysis of the shells (methods run: r²SCAN) used 4.5 vCPU-minutes.", "Of these, the runs added for the analysis of the band edges (methods run: r²SCAN) used 6.1 vCPU-minutes.", "A calculation may also rest on runs that weren't added for it."]}}